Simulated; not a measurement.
{"formula": "Pd2InAl", "space_group": "P4/mmm", "property": "electric field gradients and quadrupole couplings", "method": {"name": "r²SCAN", "program": "dft", "known_error": "In our tests on 74 crystals, 83 quadrupole couplings of various elements lay typically 10% from the measured ones, and within 25% four times in five, though small ones can be far off."}, "notes": ["The gradients are for atoms at rest. Vzz is the tensor's principal value of largest size. A coupling is the size of eQVzz/h, for the isotope's tabulated quadrupole moment Q (Stone, IAEA, INDC(NDS)-0833, 2021).", "Spin–orbit coupling is left out, which can move the gradients at and beside In. In our tests it moved some heavy elements' by next to nothing, and Bi's in Bi₂Se₃ by over half."], "caution": "Some of these results are doubtful; see the notes after them.", "structure": {"cell": {"a": 3.065, "c": 6.74}, "sites": [["Pd", "2g", 0, 0, 0.2828], ["In", "1c", 0.5, 0.5, 0], ["Al", "1d", 0.5, 0.5, 0.5]], "relaxed_in": "r²SCAN", "starting_structure": "a calculated one from the Alexandria database"}, "values": {"sites": {"Pd": {"Vzz_1e21_V_per_m2": null}, "In": {"Vzz_1e21_V_per_m2": -4.62, "asymmetry": 0.0, "isotope": "115In", "quadrupole_coupling_size_MHz": 86.3, "highest_NQR_line_MHz": 14.4}, "Al": {"Vzz_1e21_V_per_m2": 0.71, "asymmetry": 0.0, "Vzz_axis": "along c", "isotope": "27Al", "quadrupole_coupling_size_MHz": 2.51, "highest_NQR_line_MHz": 0.753}}}, "ground_state": {"method": "r²SCAN", "program": "dft", "energy_above_hull_meV_per_atom": 14, "magnetic_order": "none"}, "notes_on_the_results": {"notes": ["In 10²¹ V/m², Vzz comes out as +0.1 (asymmetry 0.00) at Pd. That isn't given as a value, since it changes much with the k-points.", "By Löwdin's projections, Al's p orbital along the axis of Vzz holds 0.72 electrons, and the two across it 0.75 each on average. These counts move charge from anions to cations, so they compare only between sites with like neighbours, and to about 0.03 electron. In our tests an imbalance of under 0.2 electron followed the gradient poorly.", "At In, a coarser mesh of k-points may change the gradient by up to a quarter, or by 0.04 × 10²¹ V/m² where it is small."]}, "run_times": {"this_property": ["r²SCAN single point with electric field gradients (4 atoms, 15,552 k-points): 17 s on 16 vCPUs (AMD EPYC).", "r²SCAN single point with electric field gradients (4 atoms, 6,144 k-points): 19 s on 4 vCPUs (AMD EPYC).", "r²SCAN single point (4 atoms, 3,150 k-points): 15 s on 4 vCPUs (AMD EPYC).", "Together these used 6.8 vCPU-minutes."]}}